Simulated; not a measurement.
{"formula": "YNiAl", "space_group": "P-62m", "property": "relaxed structure and ground state", "method": {"name": "BEEF-vdW", "program": "VASP 6.6.1", "in_general": "The crystal is relaxed with density functional theory in VASP, a plane-wave PAW code, using BEEF-vdW, a nonlocal van der Waals functional that was trained on molecules, solids and surfaces, with spin. DFT starts from a learned potential's guess (PET-MAD or PET-OMat) where that lies near the starting structure, and from the starting structure too where the guess goes far. A few collinear magnetic orders are tried wherever a moment survives, and the relaxation keeps the starting symmetry unless such an order lowers it. All this is at 0 K, for perfectly ordered crystals, without zero-point energy, spin–orbit coupling or a Hubbard U. VASP gives the energies, forces and stresses, and our own optimiser moves the atoms and the cell, with the stress corrected for the finite cutoff."}, "structure": {"cell": {"a": 6.965, "c": 3.94}, "sites": [["Y", "3f", 0.4157, 0, 0], ["Ni", "1a", 0, 0, 0], ["Ni", "2d", "1/3", "2/3", 0.5], ["Al", "3g", 0.7654, 0, 0.5]], "relaxed_in": "BEEF-vdW", "starting_structure": "a calculated one from the Materials Project", "before_relaxation": {"space_group": "P-62m", "cell": {"a": 6.938, "c": 3.888}, "sites": [["Y", "3f", 0.417, 0, 0], ["Ni", "1a", 0, 0, 0], ["Ni", "2d", "1/3", "2/3", 0.5], ["Al", "3g", 0.7675, 0, 0.5]]}}, "values": {"volume_Å3_per_atom": 18.39, "density_g_per_cm3": 5.25, "formation_energy_eV_per_atom": -0.619, "band_gap_eV": 0.0, "magnetic_order": "none"}, "notes_on_the_results": {"notes": ["Relaxed YNiAl: space group P-62m, 9 atoms in the primitive cell, 18.39 Å³ per atom, 5.25 g/cm³", "Neighbours: Y has 5 Ni (4 at 2.88 and 1 at 2.90 Å), 6 Al (2 at 3.13 and 4 at 3.19 Å) and 4 Y at 3.63 Å. Ni1 has 6 Al at 2.56 Å and 3 Y at 2.90 Å. Ni2 has 3 Al at 2.73 Å and 6 Y at 2.88 Å. Al has 4 Ni (2 at 2.56 and 2 at 2.73 Å), 2 Al at 2.83 Å and 6 Y (2 at 3.13 and 4 at 3.19 Å). The shortest Ni–Ni distance is 3.94 Å.", "Formation energy: −0.619 eV per atom, from hcp Y (space group P6_3/mmc), ferromagnetic fcc Ni (space group Fm-3m) and fcc Al (space group Fm-3m).", "Magnetism: no moments. No lower state came from starting with parallel or opposed spins.", "Band gap (BEEF-vdW): none, so it is a metal. The density of states at the Fermi level, averaged over about 0.1 eV, is 0.81 per eV per atom."]}, "run_times": {"this_calculation": ["VASP, BEEF-vdW single point, 9 runs (9 atoms): from 61 s (200 k-points, light settings) to 5.2 min (200 k-points, spin-polarised, light settings) on 16 vCPUs, summing to 22 min.", "VASP, BEEF-vdW single point (18 atoms, 100 k-points, spin-polarised, light settings): 7.4 min on 32 vCPUs (AMD EPYC).", "The learned potential PET-OMat, finite-difference Hessian to precondition DFT's relaxation, 2 runs (9 atoms): 8 to 10 s each on 4 vCPUs (AMD EPYC).", "VASP, BEEF-vdW relaxation, 2 runs (9 atoms): 9.2 min (360 k-points, 4 steps) and 15 min (200 k-points, 8 steps) on 16 vCPUs (AMD EPYC).", "VASP, BEEF-vdW single point with band energies (9 atoms, 360 k-points, bands at 88 k-points): 3.6 min on 16 vCPUs (Intel Xeon).", "Together these used 17 vCPU-hours."]}}